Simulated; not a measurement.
{"formula": "CuAu14Al", "space_group": "Amm2", "property": "Bader charges", "method": {"name": "r²SCAN, with Bader's analysis of the density", "program": "our DFT code", "known_error": "In our tests on over 100 crystals, our DFT code's and VASP's mean charges of an element differed by 0.01 e in the median, and by about 0.3 e at most, in perchlorates, where our DFT code's match a calculation with all the electrons."}, "notes": ["Sites are numbered by element in the order of the structure's list, and are given only where an element's atoms differ by 0.05 e or more.", "A Bader charge is not an oxidation state: in a salt it's usually smaller, and in an alloy it also counts how the atoms share the space.", "Our own script averages the atoms' charges, and gives any maximum of the density on a bond between two like atoms of a non-metal or metalloid to those atoms.", "Electrons between the atoms, as in an electride, count as an atom's unless the density has a maximum there.", "The values leave out spin–orbit coupling."], "values": {"mean_charges_e": {"Cu": 0.35, "Au": -0.15, "Al": 1.79}, "charges_of_unlike_sites_e": {"Au1": -0.05, "Au2": -0.03, "Au3": -0.08, "Au4": -0.02, "Au5": -0.33, "Au6": -0.02, "Au7": -0.29}, "mean_basin_volumes_Å3": {"Cu": 11.7, "Au": 18.1, "Al": 7.5}}, "structure": {"cell": {"a": 9.407, "b": 5.868, "c": 9.891}, "sites": [["Cu", "2a", 0, 0, 0], ["Au", "2b", 0.5, 0, 0.1504], ["Au", "2b", 0.5, 0, 0.6513], ["Au", "4c", 0.2505, 0, 0.3234], ["Au", "4c", 0.2503, 0, 0.8259], ["Au", "4d", 0, 0.2492, 0.2607], ["Au", "4e", 0.5, 0.2492, 0.4051], ["Au", "8f", 0.2292, 0.2481, 0.5713], ["Al", "2a", 0, 0, 0.4987]], "relaxed_in": "r²SCAN", "starting_structure": "a calculated one from the Alexandria database"}, "ground_state": {"method": "r²SCAN", "program": "our DFT code", "energy_above_hull_meV_per_atom": 28, "magnetic_order": "none"}, "run_times": {"this_property": ["Our DFT code, r²SCAN single point with Bader charges (16 atoms, 768 k-points): 87 s on 16 vCPUs (Intel Xeon)."]}}